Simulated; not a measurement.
{"formula": "LaAuAl", "space_group": "Imm2", "property": "plasma frequency and Fermi velocity", "method": {"name": "r²SCAN", "program": "The DFT code and BoltzTraP2 26.3.1", "known_error": "In our tests on 28 metals, its plasma frequencies missed the measured ones by 13% in the median and were mostly too high, most of all in the magnets Fe and FeSn, at 1.7 and 2.6 times the measured."}, "notes": ["BoltzTraP2 interpolated the bands from 591 irreducible k-points. The sums over the Fermi surface are at 300 K, without spin–orbit coupling. The plasma frequency is Drude's, unscreened. All electrons are taken to have one mean free path λ, which isn't calculated. Correlations that make electrons heavier are left out."], "values": {"plasma_frequency_eV": 2.98, "rms_fermi_velocity_1e5_m_per_s": 4.0, "resistivity_times_mean_free_path_1e-16_ohm_m2": 24.3, "lowest_plasma_frequency_eV": 2.68, "highest_plasma_frequency_eV": 3.21, "resistivity_times_mean_free_path_along_best_axis_1e-16_ohm_m2": 23.3, "resistivity_times_mean_free_path_along_worst_axis_1e-16_ohm_m2": 24.9}, "structure": {"cell": {"a": 4.649, "b": 7.726, "c": 7.909}, "sites": [["La", "2a", 0, 0, 0], ["La", "2b", 0, 0.5, 0.0674], ["Au", "4d", 0, 0.2242, 0.369], ["Al", "4d", 0, 0.3122, 0.7022]], "relaxed_in": "r²SCAN", "starting_structure": "a calculated one from the Open Quantum Materials Database"}, "ground_state": {"method": "r²SCAN", "program": "dft", "energy_above_hull_meV_per_atom": 0, "magnetic_order": "none"}, "notes_on_the_results": {"notes": ["The plasma frequency is 3.21 eV along a, 3.03 along c and 2.68 along b, with a root mean square of 2.98. On their own k-mesh, these sums have 0.50 states per eV and atom at the Fermi level.", "The resistivity times λ is 23.3 × 10⁻¹⁶ Ω m² along a, 24.8 along b and 24.9 along c, with a harmonic mean of 24.3."]}, "run_times": {"this_property": ["r²SCAN single point with band energies (6 atoms, 320 k-points, bands at 89 k-points): 18 s on 4 vCPUs (AMD EPYC).", "r²SCAN single point with band energies, 4 runs (6 atoms, 320 k-points): from 11 s (bands at 231 k-points) to 17 s (bands at 320 k-points) on 16 vCPUs (AMD EPYC), summing to 58 s.", "BoltzTraP2, band interpolation and Boltzmann transport, 3 runs (6 atoms, 4 bands): from 4 s (89 irreducible k-points) to 6 s (591 irreducible k-points) on 4 vCPUs (AMD EPYC), summing to 15 s.", "Together these used 18 vCPU-minutes."]}}